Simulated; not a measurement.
{"formula": "RhPtZn", "space_group": "Pm", "property": "orbital make-up of the electronic states", "method": {"name": "r²SCAN, with Löwdin's projections of the states", "program": "our DFT code", "known_error": "In our tests on 61 crystals, our DFT code and VASP agreed within 0.05 eV on a centre and 1 point on a share nine times in ten, but another choice of orbitals often changes a share by 10 to 60% of itself, and typically moves a centre by 0.1 eV, or by 0.3 for an early metal's d and 0.7 for a metal's p."}, "notes": ["Our DFT code projects the states on free atoms' orbitals, made orthogonal by Löwdin's method, and our own script averages over energy, so counts and shares are approximate.", "A shell's centre is the mean energy of the middle 80% of its filled states, over all its element's atoms, and its marks are the means around their 10% and 90% points. Its count includes its share of the bonds, so a formally empty shell has one too.", "In our tests against measurement (in arXiv:1505.05245 and arXiv:2007.11150), r²SCAN put the d states of Zn and Cd 1.6 to 3.2 eV too high.", "Energies are from the Fermi level, and states are counted down to −12 eV, or −17 for Zn 3d. A shell may have gaps between its marks, so its centre is a mean and needn't be a level. Weight in a distant band can pull a mark far out, and the centre too.", "Densities of states are of both spins, and are converged to about 5%, except beside narrow peaks and in dips. Those at the Fermi level are averaged over about 0.1 eV, so beside a steep edge they take in its tail.", "The rest of the states lies in shells that aren't named, such as most elements' outer s, or in no orbital, as between the atoms. Most metals' empty p shells aren't projected on, so their neighbours' counts and shares take in part of that weight.", "These states are calculated without spin–orbit coupling, which would split Pt 5d."], "values": {"filled_shells": {"Rh 4d": {"electrons_per_atom": 8.5, "centre_eV": -2.3, "lower_mark_eV": -5.2, "upper_mark_eV": -0.5}, "Pt 5d": {"electrons_per_atom": 9.1, "centre_eV": -3.53, "lower_mark_eV": -6.0, "upper_mark_eV": -1.1}, "Zn 3d": {"electrons_per_atom": 10.0, "centre_eV": -7.07, "lower_mark_eV": -7.5, "upper_mark_eV": -6.0}}, "states_at_the_fermi_level_per_eV_per_atom": 0.68, "mean_states_per_eV_per_atom_in_ranges_from_the_fermi_level": {"−1.5 to 0 eV": 1.13, "−0.3 to 0 eV": 0.76, "0 to 0.3 eV": 0.69, "0 to 1.5 eV": 0.44}, "shares_at_the_fermi_level_percent": {"Rh 4d": 55, "Pt 5d": 30, "Zn 3d": 1, "the rest": 14}, "states_at_the_fermi_level_per_eV_per_atom_of_its_element": {"Rh 4d": 1.11, "Pt 5d": 0.61, "Zn 3d": 0.015}}, "structure": {"cell": {"a": 4.596, "b": 2.782, "c": 6.695, "beta": 99.67}, "sites": [["Rh", "1a", 0, 0, 0], ["Rh", "1a", 0.2627, 0, 0.6614], ["Pt", "1a", 0.5179, 0, 0.3126], ["Pt", "1b", 0.7652, 0.5, 0.6641], ["Zn", "1b", 0.0261, 0.5, 0.3337], ["Zn", "1b", 0.4924, 0.5, 0.9829]], "relaxed_in": "r²SCAN", "starting_structure": "a calculated one from the Open Quantum Materials Database"}, "ground_state": {"method": "r²SCAN", "program": "our DFT code", "energy_above_hull_meV_per_atom": 83, "magnetic_order": "none"}, "notes_on_the_results": {"notes": ["Within 1.5 eV of the Fermi level the density of states, per eV and atom and averaged over about 0.1 eV, is highest (1.52) at −0.85 eV. Within 1.5 eV of the Fermi level it is lowest (0.27) at +1.10 eV."]}, "run_times": {"this_property": ["Our DFT code, r²SCAN single point with density of states (6 atoms, 624 k-points, 3,600-point k-mesh for the density of states): 59 s on 16 vCPUs (Intel Xeon)."]}}